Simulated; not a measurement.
{"formula": "Sc4Pd2AuZn", "space_group": "R-3m", "property": "electric field gradients and quadrupole couplings", "method": {"name": "r²SCAN", "program": "our DFT code", "known_error": "These runs use's own PAW data, which differ from the ground state's."}, "notes": ["The gradients are for atoms at rest. Vzz is the tensor's principal value of largest size. A coupling is the size of eQVzz/h, for the isotope's tabulated quadrupole moment Q (Stone, IAEA, INDC(NDS)-0833, 2021). A site's number counts its element's sites in the structure's order.", "Spin–orbit coupling is left out, which can move the gradients at and beside Au. In our tests it moved some heavy elements' by next to nothing, and Bi's in Bi₂Se₃ by over half."], "caution": "Some of these results are doubtful; see the notes after them.", "structure": {"cell": {"a": 4.696, "c": 23.162}, "sites": [["Sc", "6c", 0, 0, 0.1247], ["Sc", "6c", 0, 0, 0.3753], ["Pd", "6c", 0, 0, 0.2448], ["Au", "3a", 0, 0, 0], ["Zn", "3b", 0, 0, 0.5]], "relaxed_in": "r²SCAN", "starting_structure": "a calculated one from the Alexandria database"}, "values": {"sites": {"Sc1": {"Vzz_1e21_V_per_m2": -0.48, "asymmetry": 0.0, "isotope": "45Sc", "quadrupole_coupling_size_MHz": 2.54, "highest_NQR_line_MHz": 0.544}, "Sc2": {"Vzz_1e21_V_per_m2": 0.44, "asymmetry": 0.0, "isotope": "45Sc", "quadrupole_coupling_size_MHz": 2.34, "highest_NQR_line_MHz": 0.501}, "Pd": {"Vzz_1e21_V_per_m2": 0.59, "asymmetry": 0.0, "isotope": "105Pd", "quadrupole_coupling_size_MHz": 9.48, "highest_NQR_line_MHz": 2.85}, "Au": {"Vzz_1e21_V_per_m2": 1.32, "asymmetry": 0.0, "Vzz_axis": "along c (towards a neighbouring Sc)", "isotope": "197Au", "quadrupole_coupling_size_MHz": 17.5, "highest_NQR_line_MHz": 8.73}, "Zn": {"Vzz_1e21_V_per_m2": -0.94, "asymmetry": 0.0, "isotope": "67Zn", "quadrupole_coupling_size_MHz": 2.77, "highest_NQR_line_MHz": 0.83}}}, "ground_state": {"method": "r²SCAN", "program": "our DFT code", "energy_above_hull_meV_per_atom": 16, "magnetic_order": "none"}, "notes_on_the_results": {"notes": ["By Löwdin's projections in our DFT code, Au's d orbitals hold 9.57 electrons, and dxy + dx²−y² − (dxz + dyz)/2 − dz² is −0.01, with z along the axis of Vzz. These counts move charge from anions to cations, so they compare only between sites with like neighbours, and to about 0.03 electron. A positive imbalance makes Vzz more positive, but uneven p orbitals, which aren't counted, often outweigh it.", "The gradient at Pd is what is left of large parts that cancel. In our repeats of gradients over 0.3 × 10²¹ V/m² that passed our other checks, our DFT code's and VASP's sizes differed by over a quarter at 3 of 36 sites of Pd.", "The gradient at Au is less sure than the known error says. Those of linear gold(I) were 11 to 38% too small, and those of square-planar gold(III) up to 1.9 mm/s off, most of all where the measured one is near zero.", "At Sc1, Sc2, Pd and Zn, a coarser mesh of k-points may change the gradient by up to a quarter, or by 0.04 × 10²¹ V/m² where it is small."]}, "run_times": {"this_property": ["Our DFT code, r²SCAN single point with electric field gradients (8 atoms, 2,916 k-points): 2.5 min on 4 vCPUs (Intel Xeon).", "Our DFT code, r²SCAN single point with electric field gradients on a coarser k-mesh as a check (8 atoms, 1,372 k-points): 42 s on 4 vCPUs (Intel Xeon).", "Our DFT code, r²SCAN single point (8 atoms, 784 k-points): 25 s on 4 vCPUs (AMD EPYC).", "Together these used 14 vCPU-minutes."]}}